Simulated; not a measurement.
{"formula": "La2Au4Zn5", "space_group": "Fmmm", "property": "Mössbauer parameters", "of": {"nucleus": "197Au"}, "method": {"name": "r²SCAN", "program": "dft", "known_error": "Those of linear gold(I) were 11 to 38% too small, and those of square-planar gold(III) up to 1.9 mm/s off, most of all where the measured one is near zero."}, "notes": ["Spin–orbit coupling is left out, which can move the gradients at and beside Au. In our tests it moved some heavy elements' by next to nothing, and Bi's in Bi₂Se₃ by over half.", "The line was fitted to shifts from −1.47 to +2.45 mm/s, so one outside that range may be further off."], "values": {"sites": {"Au": {"isomer_shift_mm_per_s": null, "quadrupole_splitting_mm_per_s": -1.77, "Vzz_1e21_V_per_m2": -16.3, "asymmetry": 0.4, "Vzz_axis": "at 32° to its shortest bond (to Zn)"}}}, "structure": {"cell": {"a": 5.537, "b": 9.553, "c": 16.741}, "sites": [["La", "8i", 0, 0, 0.3634], ["Au", "16m", 0, 0.1569, 0.1301], ["Zn", "4a", 0, 0, 0], ["Zn", "8e", 0.25, 0.25, 0], ["Zn", "8f", 0.25, 0.25, 0.25]], "relaxed_in": "r²SCAN", "starting_structure": "a calculated one from the Alexandria database"}, "ground_state": {"method": "r²SCAN", "program": "dft", "energy_above_hull_meV_per_atom": 11, "magnetic_order": "none"}, "notes_on_the_results": {"notes": ["The parameters are for atoms at rest. Velocities are for the γ ray of 77.3 keV. The splitting has the sign of eQVzz, for the ground level's tabulated quadrupole moment Q of +547 mb (Stone, IAEA, INDC(NDS)-0833, 2021).", "At Au the isomer shift comes out as +4.20 mm/s.", "By Löwdin's projections in the DFT code, Au's d orbitals hold 9.68 electrons, and dxy + dx²−y² − (dxz + dyz)/2 − dz² is 0.00, with z along the axis of Vzz. These counts move charge from anions to cations, so they compare only between sites with like neighbours, and to about 0.03 electron. A positive imbalance makes Vzz more positive, but uneven p orbitals, which aren't counted, often outweigh it.", "The isomer shift is against a source in Pt, from the density at the nucleus by a straight line that is fitted to the measured shifts of 12 sites. It misses those by nearly a fifth of their range, so the shift isn't given as a value."]}, "run_times": {"this_property": ["r²SCAN single point with electric field gradients (11 atoms, 864 k-points): 93 s on 4 vCPUs (Intel Xeon).", "r²SCAN single point with electric field gradients on a coarser k-mesh as a check (11 atoms, 405 k-points): 96 s on 4 vCPUs (Intel Xeon).", "r²SCAN single point (11 atoms, 405 k-points): 72 s on 4 vCPUs (AMD EPYC).", "Together these used 17 vCPU-minutes."]}}